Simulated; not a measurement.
{"material": "amorphous SiO₂/largely crystalline HfO₂ with an oxide layer of 75% Lu and 25% Gd", "family": "dipole layers between amorphous silica and largely crystalline hafnia", "design": {"dopant": "Lu", "codopant": "Gd", "share": 25}, "added_cations_1e14_per_cm2": {"Gd": 1.81, "Lu": 5.44}, "method": "Learned potentials made this structure. NEP89 quenched the two films, and PET-MAD relaxed them, and then, with every mass set to 25 u, melted the middle of the stack at 5000 K, held it at 3200 K for 4.5 ps, cooled it to 1400 K in 9 ps and then to 100 K, and relaxed it. r²SCAN in VASP at 420 eV (PAW, Γ point, dipole correction) then relaxed it for up to 12 steps, towards 0.12 eV/Å. Atoms tagged 0 stayed where the potentials put them, and those tagged 2 moved as one body. A threshold shift is the vacuum step of a blank, which is the same stack with a layer of HfO₂, less this stack's. The learned potential is poor for open 4f shells, so it melted Y in place of Gd, and only the DFT relaxation tells the two apart. There Gd is trivalent, with its 4f electrons held in the core, so their levels are left out of the gap. Our DFT code has no PAW file of Eu, Gd or Yb with 4f in the core, so VASP calculated these cells. The undoped ones are our DFT code's.", "check_against_measurements": "This method missed its check: for six elements, differences between mean shifts were 0.32 V off, where 0.25 was allowed and predicting no change gives 0.44. That supports a large change's direction, and not its size. The other quantities are unchecked. Measured with Gd alone, in other stacks: about −0.35 V from a cap of unknown dose, though +0.11 V without the gate's silicon overlayer (Caraveo-Frescas et al., Applied Physics Letters, 2012). No measured shift was compared for Lu.", "limits": "There is no silicon channel, gate metal or fixed charge, and the layer was put at the interface by hand. The potentials have no explicit long-range electrostatics. PET-MAD's energies favour large dipoles more than r²SCAN's do, so it probably exaggerates differences between layers. The slab's free faces can set its gap. The melt's height is fixed by an assumed volume for each oxide, which the added thickness mostly repeats.", "note": "This is one small glass. Its step scatters from glass to glass by 0.6 to 1.2 V, depending on the layer, so only the mean of many is a prediction. A state's shares are of its weight inside VASP's PAW spheres, and another division would give other shares.", "zero_of_the_shifts": "The blank only adds HfO₂ to HfO₂, which should shift nothing, yet its vacuum step lies 0.26 ± 0.05 V from that of the stack with no layer, for an unknown cause. So the zero of these shifts is unsure by about that much, and those from the blank were mostly more negative than the measured ones.", "threshold_shift_of_all_cells_V": {"mean": -0.373, "standard_error": 0.072, "cells": 128, "mean_from_the_stack_with_no_layer": -0.108}, "r2SCAN": {"vacuum_step_hafnia_less_silica_eV": -0.551, "slab_gap_eV": 4.176, "highest_filled_state_shares": {"O": 0.95, "Si": 0.0, "Hf": 0.05, "Lu": 0.0, "Gd": 0.0}, "lowest_empty_state_shares": {"O": 0.23, "Si": 0.0, "Hf": 0.77, "Lu": 0.0, "Gd": 0.0}, "threshold_shift_V": -0.197, "largest_force_left_eV_per_angstrom": 0.075, "dopants": {"Gd": {"effective_coordination_number": 4.9, "oxygen_bond_angstrom": 2.276, "share_of_its_oxygens_on_Si": 0.64, "share_of_its_oxygens_on_Hf": 0.36}, "Lu": {"effective_coordination_number": 5.01, "oxygen_bond_angstrom": 2.171, "share_of_its_oxygens_on_Si": 0.62, "share_of_its_oxygens_on_Hf": 0.38}}, "Si_O_Si_bridges": 38, "oxygens_on_one_Si": 19, "O_O_bonds": 0}, "structure_from_the_learned_potentials": {"cell_angstrom": [10.5, 10.5, 29.0], "elements": "O Si Si O Si Si O O O O O O O O Si Si O Si O O Si O Si O O O O O O O O O Si Si Si Si O Si O O O O O O O O O Si Si Si O O Si O Si Si Si O O Si O Si O O O O O O O O Si O O O O Hf O Hf Hf O O Hf O O Hf O O O O O O O O O Hf O O O O Hf Hf O Hf Hf Hf O O Hf O Hf O O Hf Hf Hf O Hf O Hf Hf O Hf O O O O O O O O O O O O Hf O O Hf O O Hf Hf O O O Lu O Lu O Gd Lu Lu Gd O O O Lu O Lu O O O O O", "tags": "00111101010010011110101010000111100000111001111110000100010111100000100121211221211121122222111212121221122221222221121211111112212111122221121211111111111111111111", "positions_angstrom": [[3.792, 8.636, 7.627], [7.759, 6.128, 5.894], [9.893, 1.349, 9.539], [4.814, 9.616, 11.971], [0.054, 8.824, 9.007], [0.857, 8.777, 12.121], [2.529, 9.743, 5.698], [4.395, 5.198, 9.843], [0.84, 8.974, 7.501], [9.7, 7.328, 9.041], [9.82, 1.981, 8.03], [0.315, 0.647, 6.01], [0.832, 8.444, 10.433], [5.934, 2.507, 5.604], [5.158, 8.145, 8.368], [6.297, 0.102, 11.719], [5.867, 3.658, 14.256], [3.139, 1.309, 9.048], [6.313, 1.074, 13.008], [5.305, 6.587, 7.986], [3.336, 10.497, 11.681], [7.894, 6.068, 7.505], [3.404, 5.522, 11.083], [7.062, 10.428, 5.558], [6.565, 3.267, 9.363], [6.581, 5.103, 5.446], [7.075, 1.338, 7.756], [5.059, 8.904, 5.321], [7.426, 7.683, 5.485], [5.342, 8.265, 9.953], [1.916, 5.295, 10.545], [5.994, 1.1, 10.467], [7.841, 3.582, 10.317], [0.003, 4.905, 6.033], [1.467, 10.311, 6.783], [2.9, 5.617, 5.827], [6.392, 8.9, 7.626], [5.436, 4.038, 5.911], [3.615, 0.022, 14.996], [6.198, 7.28, 12.481], [8.687, 2.202, 10.309], [0.161, 3.307, 5.88], [8.515, 2.015, 5.707], [7.138, 3.967, 11.725], [2.208, 9.619, 12.392], [0.63, 1.591, 10.499], [2.965, 2.692, 9.798], [5.444, 4.552, 15.622], [6.054, 1.769, 8.933], [7.073, 1.446, 6.137], [10.377, 5.223, 7.632], [4.625, 1.343, 8.335], [3.629, 8.592, 5.991], [8.81, 4.914, 9.782], [6.535, 8.962, 5.987], [9.963, 1.967, 6.41], [4.356, 5.309, 8.251], [3.542, 1.478, 12.243], [9.2, 5.596, 5.312], [2.435, 1.023, 15.41], [3.171, 0.01, 10.081], [5.101, 7.926, 11.523], [9.724, 10.194, 9.26], [1.372, 5.433, 5.359], [4.016, 4.548, 5.24], [2.956, 5.472, 7.452], [5.168, 4.098, 7.526], [2.117, 0.875, 7.856], [1.052, 0.262, 15.771], [3.246, 7.139, 5.419], [9.157, 5.873, 8.485], [3.862, 4.92, 15.454], [4.289, 7.47, 23.76], [8.732, 1.599, 15.863], [0.791, 10.284, 23.715], [5.946, 7.723, 19.576], [2.458, 4.257, 17.938], [0.791, 3.664, 22.225], [4.291, 8.916, 22.238], [5.61, 3.571, 16.913], [6.043, 5.079, 21.744], [1.604, 2.41, 18.716], [4.472, 6.391, 19.387], [0.019, 6.391, 19.253], [4.29, 3.663, 22.227], [0.604, 4.804, 15.51], [0.928, 7.242, 12.729], [6.043, 10.329, 21.754], [0.79, 5.03, 23.7], [7.788, 10.283, 23.715], [7.793, 5.031, 23.7], [2.541, 5.078, 21.744], [8.023, 3.309, 20.149], [5.454, 0.698, 16.92], [2.994, 5.202, 19.654], [7.788, 2.226, 23.756], [7.894, 6.607, 19.439], [7.788, 7.47, 23.759], [2.953, 9.099, 17.766], [6.04, 6.326, 23.33], [9.138, 4.968, 19.491], [4.288, 2.224, 23.758], [0.791, 8.918, 22.24], [7.826, 1.216, 20.101], [2.556, 9.851, 19.486], [2.541, 2.549, 21.943], [9.541, 7.803, 21.949], [7.79, 8.917, 22.239], [9.539, 10.33, 21.759], [2.306, 3.84, 15.929], [6.04, 7.803, 21.947], [2.54, 10.33, 21.756], [9.54, 6.324, 23.33], [9.539, 1.082, 23.339], [2.54, 6.325, 23.33], [0.812, 8.877, 20.125], [4.82, 2.157, 18.183], [0.79, 2.226, 23.755], [9.541, 8.127, 19.431], [6.04, 1.078, 23.337], [8.759, 4.469, 14.446], [9.409, 3.533, 16.108], [0.295, 4.548, 12.465], [4.384, 8.984, 20.13], [0.758, 3.668, 20.022], [3.25, 1.277, 19.241], [8.806, 1.057, 18.529], [9.539, 2.551, 21.945], [4.294, 10.282, 23.712], [8.767, 4.556, 17.583], [4.291, 5.029, 23.701], [6.033, 8.185, 17.676], [9.082, 7.236, 14.858], [0.898, 0.524, 18.645], [10.241, 5.833, 13.957], [9.541, 5.078, 21.743], [6.038, 2.55, 21.944], [7.789, 3.665, 22.226], [2.541, 7.804, 21.948], [4.096, 3.677, 19.984], [10.065, 0.36, 17.116], [2.54, 1.08, 23.338], [7.763, 9.103, 20.116], [0.79, 7.47, 23.759], [7.112, 9.299, 15.071], [5.223, 2.894, 12.335], [6.107, 1.405, 19.368], [8.268, 8.504, 13.175], [10.041, 9.46, 12.644], [1.787, 3.026, 11.641], [0.076, 6.122, 11.043], [7.709, 7.69, 16.384], [6.742, 0.979, 15.216], [9.344, 8.901, 17.552], [8.852, 6.466, 12.411], [2.97, 1.983, 16.765], [7.16, 5.424, 13.372], [0.427, 2.607, 17.075], [4.529, 9.347, 16.544], [2.133, 2.377, 14.483], [3.733, 7.052, 11.593], [7.422, 9.558, 11.542], [6.399, 5.884, 15.49], [3.698, 4.391, 12.209]]}, "structure_after_r2SCAN": {"cell_angstrom": [10.5, 10.5, 29.0], "elements": "O Si Si O Si Si O O O O O O O O Si Si O Si O O Si O Si O O O O O O O O O Si Si Si Si O Si O O O O O O O O O Si Si Si O O Si O Si Si Si O O Si O Si O O O O O O O O Si O O O O Hf O Hf Hf O O Hf O O Hf O O O O O O O O O Hf O O O O Hf Hf O Hf Hf Hf O O Hf O Hf O O Hf Hf Hf O Hf O Hf Hf O Hf O O O O O O O O O O O O Hf O O Hf O O Hf Hf O O O Lu O Lu O Gd Lu Lu Gd O O O Lu O Lu O O O O O", "tags": "00111101010010011110101010000111100000111001111110000100010111100000100121211221211121122222111212121221122221222221121211111112212111122221121211111111111111111111", "positions_angstrom": [[3.792, 8.636, 7.627], [7.759, 6.128, 5.894], [9.886, 1.336, 9.537], [4.863, 9.632, 11.954], [0.048, 8.83, 8.994], [0.887, 8.814, 12.09], [2.529, 9.743, 5.698], [4.418, 5.195, 9.842], [0.84, 8.974, 7.501], [9.707, 7.333, 9.025], [9.82, 1.981, 8.03], [0.315, 0.647, 6.01], [0.841, 8.468, 10.41], [5.934, 2.507, 5.604], [5.158, 8.145, 8.368], [6.33, 0.134, 11.688], [5.908, 3.726, 14.139], [3.14, 1.314, 9.046], [6.342, 1.144, 12.939], [5.305, 6.587, 7.986], [3.386, 10.507, 11.664], [7.894, 6.068, 7.505], [3.423, 5.541, 11.076], [7.062, 10.428, 5.558], [6.567, 3.278, 9.35], [6.581, 5.103, 5.446], [7.075, 1.338, 7.756], [5.059, 8.904, 5.321], [7.426, 7.683, 5.485], [5.365, 8.269, 9.947], [1.942, 5.387, 10.51], [6.012, 1.092, 10.422], [7.85, 3.591, 10.295], [0.003, 4.905, 6.033], [1.467, 10.311, 6.783], [2.9, 5.617, 5.827], [6.392, 8.9, 7.626], [5.436, 4.038, 5.911], [3.669, 0.081, 14.813], [6.271, 7.332, 12.476], [8.685, 2.205, 10.3], [0.161, 3.307, 5.88], [8.515, 2.015, 5.707], [7.151, 3.996, 11.695], [2.245, 9.64, 12.366], [0.624, 1.547, 10.5], [2.945, 2.698, 9.789], [5.495, 4.616, 15.507], [6.051, 1.781, 8.918], [7.073, 1.446, 6.137], [10.377, 5.223, 7.632], [4.625, 1.343, 8.335], [3.629, 8.592, 5.991], [8.816, 4.903, 9.764], [6.535, 8.962, 5.987], [9.963, 1.967, 6.41], [4.356, 5.309, 8.251], [3.626, 1.491, 12.193], [9.2, 5.596, 5.312], [2.491, 1.087, 15.228], [3.198, 0.005, 10.065], [5.15, 7.945, 11.521], [9.697, 10.189, 9.239], [1.372, 5.433, 5.359], [4.016, 4.548, 5.24], [2.956, 5.472, 7.452], [5.168, 4.098, 7.526], [2.117, 0.875, 7.856], [1.1, 0.333, 15.578], [3.246, 7.139, 5.419], [9.157, 5.873, 8.485], [3.911, 4.978, 15.343], [4.378, 7.549, 23.548], [8.841, 1.66, 15.739], [0.88, 10.363, 23.503], [6.0, 7.8, 19.391], [2.58, 4.259, 17.782], [0.88, 3.743, 22.013], [4.38, 8.995, 22.026], [5.678, 3.606, 16.771], [6.132, 5.158, 21.532], [1.659, 2.462, 18.545], [4.545, 6.46, 19.211], [0.064, 6.464, 19.052], [4.379, 3.742, 22.016], [0.68, 4.874, 15.398], [0.964, 7.281, 12.692], [6.131, 10.408, 21.542], [0.879, 5.108, 23.488], [7.877, 10.362, 23.503], [7.882, 5.11, 23.488], [2.63, 5.157, 21.532], [8.116, 3.394, 19.955], [5.464, 0.734, 16.793], [3.094, 5.237, 19.471], [7.877, 2.305, 23.544], [7.947, 6.701, 19.182], [7.877, 7.549, 23.547], [3.026, 9.186, 17.581], [6.128, 6.405, 23.118], [9.167, 5.073, 19.301], [4.377, 2.303, 23.546], [0.88, 8.996, 22.029], [7.919, 1.302, 19.934], [2.632, 9.93, 19.297], [2.63, 2.628, 21.731], [9.63, 7.882, 21.737], [7.879, 8.996, 22.027], [9.628, 10.408, 21.547], [2.362, 3.882, 15.79], [6.128, 7.882, 21.736], [2.628, 10.409, 21.544], [9.628, 6.403, 23.118], [9.628, 1.161, 23.128], [2.629, 6.404, 23.118], [0.897, 8.951, 19.924], [4.876, 2.218, 18.044], [0.879, 2.305, 23.543], [9.63, 8.2, 19.267], [6.128, 1.157, 23.125], [8.829, 4.516, 14.334], [9.513, 3.58, 15.966], [0.327, 4.622, 12.412], [4.457, 9.058, 19.935], [0.865, 3.744, 19.841], [3.313, 1.354, 19.06], [8.932, 1.113, 18.392], [9.628, 2.63, 21.733], [4.383, 10.361, 23.5], [8.849, 4.587, 17.421], [4.38, 5.108, 23.489], [6.066, 8.273, 17.495], [9.074, 7.258, 14.762], [0.987, 0.576, 18.444], [10.296, 5.902, 13.896], [9.63, 5.157, 21.531], [6.127, 2.629, 21.732], [7.878, 3.744, 22.014], [2.63, 7.883, 21.736], [4.228, 3.743, 19.804], [10.142, 0.405, 16.945], [2.629, 1.159, 23.126], [7.848, 9.157, 19.926], [0.879, 7.549, 23.547], [7.212, 9.373, 14.962], [5.247, 2.941, 12.273], [6.23, 1.501, 19.157], [8.306, 8.529, 13.105], [10.066, 9.496, 12.608], [1.772, 3.002, 11.699], [0.11, 6.173, 11.001], [7.776, 7.79, 16.302], [6.819, 1.076, 15.132], [9.424, 8.971, 17.386], [8.9, 6.515, 12.333], [3.038, 2.034, 16.561], [7.246, 5.46, 13.307], [0.543, 2.682, 16.891], [4.576, 9.405, 16.349], [2.169, 2.451, 14.295], [3.797, 7.055, 11.612], [7.464, 9.6, 11.509], [6.461, 5.934, 15.378], [3.706, 4.394, 12.184]]}, "run_times": ["melt and quench of 2 cells with the learned potential PET-MAD, 64 runs (164 atoms): 4,223 to 5,994 s each on 4 vCPUs (AMD EPYC).", "r²SCAN relaxation in VASP, 128 runs (164 atoms): 2,207 to 19,687 s each on 16 vCPUs (AMD EPYC, Intel Xeon).", "HSE06 single point in VASP, 4 runs (164 atoms): 1,446 to 2,193 s each on 16 vCPUs (AMD EPYC)."]}